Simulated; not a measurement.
{"formula": "Ca19In8N7", "space_group": "Fm-3m", "property": "a calculation that gave no result", "of": {"calculation": "the Boltzmann equation for a metal", "settings": {"spin-orbit": false, "functional": "r2SCAN"}}, "method": {"name": "An attempt at harmonic phonons and their coupling to the electrons by linear response in r²SCAN, without spin–orbit coupling, and then at the Boltzmann equation", "program": "dft"}, "caution": "The crystal's structure or ground state is in some doubt; see the notes after the results.", "structure": {"cell": {"a": 14.675}, "sites": [["Ca", "4a", 0, 0, 0], ["Ca", "24e", 0.3337, 0, 0], ["Ca", "48h", 0, 0.1635, 0.1635], ["In", "32f", 0.3246, 0.3246, 0.3246], ["N", "4b", 0.5, 0.5, 0.5], ["N", "24e", 0.174, 0, 0]], "relaxed_in": "r²SCAN", "starting_structure": "a calculated one from the Materials Project"}, "ground_state": {"method": "r²SCAN", "program": "dft", "energy_above_hull_meV_per_atom": 0, "magnetic_order": "ferromagnetic", "kind_of_order_is_decided_in_this_method": false}, "notes_on_the_results": {"notes": ["It was stopped before it finished.", "The remaining notes are on the crystal's structure and ground state.", "The magnetic order is undecided, since no order with opposed spins was tried. DFT often gives a metal weak moments that the real one lacks, so this one's may not be real.", "The ground state's bands, in r²SCAN, touch or overlap only slightly, and that functional can close a real gap."]}, "run_times": {"this_calculation": ["r²SCAN single point (34 atoms, 16 k-points): 13 s on 4 vCPUs (AMD EPYC).", "r²SCAN single point (34 atoms, 5×5×5 k-mesh): 12 s on 16 vCPUs (AMD EPYC).", "r²SCAN relaxation (34 atoms, 4×4×4 k-mesh, 3 steps): 15 s on 16 vCPUs (AMD EPYC).", "r²SCAN DFPT electron–phonon coupling with its ground state, Boltzmann resistivity and Eliashberg equations, unfinished (34 atoms, 32 k-points, 4-point q-mesh): 20 h on 60 vCPUs (Intel Xeon).", "Together these used 1200 vCPU-hours."]}}